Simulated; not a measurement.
{"formula": "BaAu6Sb2", "space_group": "P4/mmm", "property": "Mössbauer parameters", "of": {"nucleus": "197Au"}, "method": {"name": "r²SCAN", "program": "dft", "known_error": "Those of linear gold(I) were 11 to 38% too small, and those of square-planar gold(III) up to 1.9 mm/s off, most of all where the measured one is near zero."}, "notes": ["Spin–orbit coupling is left out, which can move the gradients at and beside Au and Sb. In our tests it moved some heavy elements' by next to nothing, and Bi's in Bi₂Se₃ by over half."], "caution": "Some of these results are doubtful; see the notes after them.", "structure": {"cell": {"a": 4.749, "c": 9.325}, "sites": [["Ba", "1a", 0, 0, 0], ["Au", "1b", 0, 0, 0.5], ["Au", "1d", 0.5, 0.5, 0.5], ["Au", "4i", 0, 0.5, 0.325], ["Sb", "2h", 0.5, 0.5, 0.1751]], "relaxed_in": "r²SCAN", "starting_structure": "a calculated one from the Alexandria database"}, "values": {"sites": {"Au1": {"isomer_shift_mm_per_s": null, "quadrupole_splitting_mm_per_s": 0.5, "Vzz_1e21_V_per_m2": 4.67, "asymmetry": 0, "Vzz_axis": "along c"}, "Au2": {"isomer_shift_mm_per_s": null, "quadrupole_splitting_mm_per_s": -0.22, "Vzz_1e21_V_per_m2": -2.09, "asymmetry": 0, "Vzz_axis": "along c (towards a neighbouring Sb)"}, "Au3": {"isomer_shift_mm_per_s": null, "quadrupole_splitting_mm_per_s": 1.14, "Vzz_1e21_V_per_m2": 10.5, "asymmetry": 0.34, "Vzz_axis": "at right angles to c"}}}, "ground_state": {"method": "r²SCAN", "program": "dft", "energy_above_hull_meV_per_atom": 62, "magnetic_order": "none"}, "notes_on_the_results": {"notes": ["The parameters are for atoms at rest. Velocities are for the γ ray of 77.3 keV. The splitting has the sign of eQVzz, for the ground level's tabulated quadrupole moment Q of +547 mb (Stone, IAEA, INDC(NDS)-0833, 2021). A site's number counts its element's sites in the structure's order.", "At Au1 the isomer shift comes out as +0.07 mm/s.", "At Au2 the isomer shift comes out as −0.72 mm/s.", "At Au2, a coarser mesh of k-points changes the quadrupole splitting by 0.04 mm/s.", "At Au3 the isomer shift comes out as +0.47 mm/s.", "By Löwdin's projections in the DFT code, Au1's d orbitals hold 9.81 electrons, and dxy + dx²−y² − (dxz + dyz)/2 − dz² is −0.01, with z along the axis of Vzz; Au2's d orbitals hold 9.74 electrons, and dxy + dx²−y² − (dxz + dyz)/2 − dz² is +0.03, with z along the axis of Vzz; Au3's d orbitals hold 9.74 electrons, and dxy + dx²−y² − (dxz + dyz)/2 − dz² is −0.06, with z along the axis of Vzz. These counts move charge from anions to cations, so they compare only between sites with like neighbours, and to about 0.03 electron. A positive imbalance makes Vzz more positive, but uneven p orbitals, which aren't counted, often outweigh it.", "The isomer shift is against a source in Pt, from the density at the nucleus by a straight line that is fitted to the measured shifts of 12 sites. It misses those by nearly a fifth of their range, so the shift isn't given as a value."]}, "run_times": {"this_property": ["r²SCAN single point with electric field gradients (9 atoms, 1,960 k-points): 83 s on 4 vCPUs (Intel Xeon).", "r²SCAN single point with electric field gradients on a coarser k-mesh as a check (9 atoms, 968 k-points): 78 s on 4 vCPUs (Intel Xeon).", "r²SCAN single point (9 atoms, 432 k-points): 33 s on 4 vCPUs (Intel Xeon).", "Together these used 13 vCPU-minutes."]}}